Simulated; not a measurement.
{"formula": "Bi4CrS7", "space_group": "C2/m", "property": "magnetic moments under pressure", "method": {"name": "r²SCAN, from cells of slightly less and more volume with the shape and atoms relaxed, at 0 K", "program": "dft", "known_error": "In our tests of r²SCAN on three strongly magnetic metals, the net moment's fall with pressure was within 12% of the measured one in two of them, but three times too small in YFe₂, and in 29 crystals whose d ln m/d ln V was 1 or more, another meta-GGA found no magnetic order in half, and typically differed by a factor of two in the rest."}, "notes": ["The values leave out spin–orbit coupling.", "The remaining notes are on the crystal's structure and ground state.", "r²SCAN can give a metal moments that are too large, or that the real one lacks, and can choose the wrong order."], "caution": "Some of these results are doubtful; see the notes after them.", "structure": {"cell": {"a": 12.795, "b": 3.982, "c": 11.932, "beta": 104.35}, "sites": [["Bi", "4i", 0.1202, 0, 0.4232], ["Bi", "4i", 0.3169, 0, 0.1583], ["Cr", "2a", 0, 0, 0], ["S", "2d", 0, 0.5, 0.5], ["S", "4i", 0.0323, 0, 0.8092], ["S", "4i", 0.2537, 0, 0.6394], ["S", "4i", 0.3548, 0, 0.9523]], "relaxed_in": "r²SCAN", "starting_structure": "a guess, made by putting other elements into another crystal's structure, and relaxing or resizing it with learned potentials"}, "values": {"log_moment_slope_with_log_volume": 0.07, "hydrostatic_bulk_modulus_GPa": 38.2}, "ground_state": {"method": "r²SCAN", "program": "dft", "energy_above_hull_meV_per_atom": 55, "magnetic_order": "ferromagnetic", "kind_of_order_is_decided_in_this_method": false}, "notes_on_the_results": {"notes": ["With 2% less and more volume (steps of 0.02 in ln V), and the shape and atoms relaxed, in the same magnetic order, the pressure changes by +0.84 and −0.69 GPa, which is a bulk modulus of 38.2 GPa. Each 1% of volume changes a by 0.32%, b by 0.21% and c by 0.46%, and the angles too.", "The integral of the spin density's size, which is 0.36 μB per atom, changes by −0.14% when squeezed and by +0.12% when stretched, so d ln m/d ln V is 0.07. The net moment changes by −0.001 and +0.001 μB per formula unit.", "Its elastic constants didn't settle whether the structure is mechanically stable, and these results are for it with its symmetry kept.", "The remaining notes are on the crystal's structure and ground state.", "The magnetic order is undecided, since the lowest states are too close to rank with confidence.", "The ground state's bands, in r²SCAN, touch or overlap only slightly, and that functional can close a real gap.", "Spin–orbit coupling takes the ground state's density of states at the Fermi level from 0.03 to 0.10 per eV per atom."]}, "run_times": {"this_property": ["r²SCAN relaxation in a fixed cell, 9 runs (12 atoms, 400 k-points, spin-polarised): from 39 s (3 steps) to 85 s (6 steps) on 16 vCPUs (AMD EPYC), summing to 8.9 min."]}}